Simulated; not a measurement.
{"formula": "NH4Ga(NH3)F4", "space_group": "C2/m", "property": "dielectric response", "method": {"name": "r²SCAN perturbation theory for the field, and r²SCAN+rVV10 finite displacements for the vibrations, at 0 K", "program": "dft", "known_error": "In our tests against measurements, in r²SCAN, electronic permittivities of main-group and closed-shell compounds were typically 4% too high (65 crystals), but no tested crystal was molecular or hydrogen-bonded."}, "notes": ["Harmonic stretches of bonds to H lie several per cent above the real ones.", "The indices and the reflectance, at normal incidence, hold well below the gap and above the vibrations, and the polarisability is by Clausius and Mossotti's relation. A single permittivity is a mean over directions, and the single index and the reflectance follow from the mean electronic permittivity. The principal indices are listed lowest first, and the birefringence is their spread.", "Tensors have x along a and y in the plane of a and b, and a Born tensor is that of the atom at its site's listed position, with a row for each direction of the field. An element's sites are numbered in the structure's order.", "The listed frequencies are harmonic, at Γ and transverse, with each degenerate set given once, and a negative one is imaginary. Stability away from Γ wasn't calculated.", "The remaining notes are on the crystal's structure and ground state.", "The gap in r²SCAN+rVV10 is typically 20 to 30% too narrow, by our tests."], "values": {"static_permittivity": null, "electronic_permittivity": 2.23, "ionic_permittivity": null, "refractive_index": 1.49, "principal_refractive_indices": [1.488, 1.494, 1.502], "birefringence": 0.013, "reflectance_below_the_gap": 0.039, "electronic_polarisability_Å3_per_formula_unit": 7.6, "static_permittivity_tensor": null, "electronic_permittivity_tensor": [[2.24, 0, 0.01], [0, 2.21, 0], [0.01, 0, 2.24]], "born_charges_e": [{"site": "Ga1", "mean": 2.93, "tensor": [[2.93, 0, -0.2], [0, 2.83, 0], [0.07, 0, 3.04]]}, {"site": "Ga2", "mean": 3.03, "tensor": [[3.02, 0, 0.08], [0, 2.84, 0], [-0.14, 0, 3.22]]}, {"site": "N1", "mean": -0.83, "tensor": [[-0.95, 0, -0.09], [0, -0.75, 0], [-0.11, 0, -0.8]]}, {"site": "N2", "mean": -0.52, "tensor": [[-0.55, 0, -0.03], [0, -0.53, 0], [-0.06, 0, -0.49]]}, {"site": "H1", "mean": 0.33, "tensor": [[0.24, 0, -0.03], [0, 0.29, 0], [0.05, 0, 0.47]]}, {"site": "H2", "mean": 0.39, "tensor": [[0.32, 0, -0.04], [0, 0.47, 0], [-0.05, 0, 0.37]]}, {"site": "H3", "mean": 0.5, "tensor": [[0.31, 0, 0.05], [0, 0.53, 0], [0.05, 0, 0.68]]}, {"site": "H4", "mean": 0.46, "tensor": [[0.64, -0.14, 0.02], [-0.1, 0.43, 0.01], [0.03, 0.01, 0.3]]}, {"site": "H5", "mean": 0.4, "tensor": [[0.28, 0.08, 0.07], [0.01, 0.46, 0.21], [0.03, 0.21, 0.46]]}, {"site": "F1", "mean": -1.11, "tensor": [[-0.92, 0, -0.02], [0, -1.47, 0], [0, 0, -0.94]]}, {"site": "F2", "mean": -1.16, "tensor": [[-1.07, 0, 0.36], [0, -0.75, 0], [0.35, 0, -1.66]]}, {"site": "F3", "mean": -1.14, "tensor": [[-1.09, -0.22, -0.17], [-0.11, -1.2, -0.25], [-0.15, -0.2, -1.14]]}], "infrared_active_frequencies_cm-1": [-290, -198, 103, 129, 136, 157, 162, 182, 194, 199, 210, 219, 242, 249, 266, 284, 288, 293, 327, 327, 441, 478, 487, 499, 522, 760, 782, 1306, 1369, 1441, 1506, 1601, 1645, 1694, 1703, 3361, 3375, 3406, 3414, 3446, 3532, 3567], "permittivity_that_each_adds": null, "other_optical_frequencies_cm-1": [-298, -220, 70, 115, 130, 149, 202, 212, 217, 237, 242, 246, 286, 289, 290, 308, 321, 362, 391, 402, 514, 545, 750, 759, 1292, 1314, 1433, 1533, 1629, 1675, 1688, 1717, 3354, 3375, 3410, 3432, 3442, 3526, 3575], "highest_polar_longitudinal_frequency_cm-1": 3574}, "structure": {"cell": {"a": 10.139, "b": 6.488, "c": 7.386, "beta": 115.85}, "sites": [["Ga", "2a", 0, 0, 0], ["Ga", "2c", 0, 0, 0.5], ["N", "4i", 0.2115, 0, 0.0472], ["N", "4i", 0.376, 0, 0.6507], ["H", "4i", 0.2214, 0, 0.916], ["H", "4i", 0.4045, 0, 0.5351], ["H", "4i", 0.4636, 0, 0.7898], ["H", "8j", 0.1868, 0.3731, 0.3589], ["H", "8j", 0.2353, 0.3741, 0.8701], ["F", "4g", 0, 0.2862, 0], ["F", "4i", 0.0777, 0, 0.3018], ["F", "8j", 0.1355, 0.2061, 0.6455]], "relaxed_in": "r²SCAN+rVV10", "starting_structure": "a calculated one from the Materials Project"}, "ground_state": {"method": "r²SCAN+rVV10", "program": "dft", "energy_above_hull_meV_per_atom": 5, "magnetic_order": "none"}, "notes_on_the_results": {"notes": ["The static permittivity is too unsure to count as a result. A vibration at Γ is imaginary, at 298i cm⁻¹, so in r²SCAN+rVV10 the crystal would distort, unless zero-point motion or heat holds it. The ions' response holds only at a minimum. Moving the atoms along the vibration at 298i cm⁻¹ would lower the space group to P-1. From the electrons and the real vibrations alone, the static permittivity would be 5.73 along b, and from 5.75 to 6.28 in the plane of a and c, with a mean of 5.92. That leaves out a polar vibration that came out imaginary or at zero, so a real crystal's value may be far higher for a field along that vibration's dipole.", "The lowest optical vibration's kinetic energy is 95% H, and the highest one's 92% H.", "By site, the lowest vibration's kinetic energy is 56% H4 and 30% H2.", "The structure's symmetry forbids piezoelectricity."]}, "run_times": {"this_property": ["r²SCAN+rVV10 finite-difference Γ-point phonons with their ground state (28 atoms, 45 k-points): 3.3 min on 16 vCPUs (Intel Xeon).", "r²SCAN DFPT permittivity and Born charges with their ground state (28 atoms, 45 k-points, further k-points of its own for the field's response): 11 s on 16 vCPUs (AMD EPYC).", "Together these used 56 vCPU-minutes."]}}